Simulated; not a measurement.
{"formula": "Fe3Co2", "space_group": "P4/mmm", "property": "electric field gradients and quadrupole couplings", "method": {"name": "r²SCAN", "program": "dft", "known_error": "In our tests on 74 crystals, none a known magnet or with a U, 83 quadrupole couplings lay typically 10% from the measured ones, but small ones can be far off, and in four salts with nearly degenerate d orbitals Fe's Mössbauer splittings were mostly 1.6 to 3 times too large."}, "notes": ["The gradients are for atoms at rest. Vzz is the tensor's principal value of largest size. A coupling is the size of eQVzz/h, for the isotope's tabulated quadrupole moment Q (Stone, IAEA, INDC(NDS)-0833, 2021). A site's number counts its element's sites in the structure's order.", "The gradients are those of the magnetic state, whose order, uneven filling of the orbitals or slight distortion can give a site a gradient or an asymmetry that the structure's symmetry forbids. Where it makes a site's atoms differ, the largest is given. An NQR line leaves out the hyperfine field of that order, which would split it.", "The remaining notes are on the crystal's structure and ground state.", "r²SCAN puts the magnetic metals Cr, Fe and Co too low in energy beside many of their compounds, so one that has been made can seem unstable, most of all where that element is among its competing phases.", "r²SCAN can give a metal moments that are too large, or that the real one lacks, and can choose the wrong order."], "caution": "Some of these results are doubtful; see the notes after them.", "structure": {"cell": {"a": 2.836, "c": 14.26}, "sites": [["Fe", "1a", 0, 0, 0], ["Fe", "1d", 0.5, 0.5, 0.5], ["Fe", "2g", 0, 0, 0.1996], ["Fe", "2g", 0, 0, 0.398], ["Co", "2h", 0.5, 0.5, 0.0994], ["Co", "2h", 0.5, 0.5, 0.2979]], "relaxed_in": "r²SCAN", "starting_structure": "a guess, made by putting other elements into another crystal's structure, and relaxing or resizing it with learned potentials"}, "values": {"sites": {"Fe1": {"Vzz_1e21_V_per_m2": 0.1, "asymmetry": 0.0}, "Fe2": {"Vzz_1e21_V_per_m2": 1.06, "asymmetry": 0.0}, "Fe3": {"Vzz_1e21_V_per_m2": 0.1, "asymmetry": 0.0}, "Fe4": {"Vzz_1e21_V_per_m2": 0.09, "asymmetry": 0.0}, "Co1": {"Vzz_1e21_V_per_m2": -0.03}, "Co2": {"Vzz_1e21_V_per_m2": -0.29, "asymmetry": 0.0, "Vzz_axis": "along c", "isotope": "59Co", "quadrupole_coupling_size_MHz": 2.92, "highest_NQR_line_MHz": 0.625}}}, "ground_state": {"method": "r²SCAN", "program": "dft", "energy_above_hull_meV_per_atom": 4, "magnetic_order": "ferromagnetic"}, "notes_on_the_results": {"notes": ["At Co1, a coarser mesh of k-points changes the gradient by 60%.", "At Co2, a coarser mesh of k-points changes the gradient by 6%.", "By Löwdin's projections, Co1's d orbitals hold 7.78 electrons, and dxy + dx²−y² − (dxz + dyz)/2 − dz² is 0.00, with z along the axis of Vzz; Co2's d orbitals hold 7.78 electrons, and dxy + dx²−y² − (dxz + dyz)/2 − dz² is −0.01, with z along the axis of Vzz. These counts move charge from anions to cations, so they compare only between sites with like neighbours, and to about 0.03 electron. A positive imbalance makes Vzz more positive, but uneven p orbitals, which aren't counted, often outweigh it.", "At Fe1, Fe2, Fe3 and Fe4, a coarser mesh of k-points may change the gradient by up to a quarter, or by 0.04 × 10²¹ V/m² where it is small.", "At Co1 the asymmetry comes out as 0.00, with Vzz along c, and 59Co's coupling and highest NQR line as 0.264 and 0.057 MHz. Only Vzz is given as a value, and it shows only that the gradient is near zero, since in a metal so small a one may be mostly the k-mesh's noise.", "The remaining notes are on the crystal's structure and ground state.", "The crystal's relaxation moved far from the starting structure."]}, "run_times": {"this_property": ["r²SCAN single point with electric field gradients, 2 runs (10 atoms, spin-polarised): 49 s (1,536 k-points) and 91 s (3,200 k-points) on 16 vCPUs (AMD EPYC).", "r²SCAN single point (10 atoms, 864 k-points, spin-polarised): 38 s on 16 vCPUs (AMD EPYC).", "Together these used 47 vCPU-minutes."]}}